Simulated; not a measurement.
{"formula": "Ni3Sb2S2", "space_group": "C2/m", "property": "orbital make-up of the electronic states", "method": {"name": "r²SCAN, with Löwdin's projections of the states", "program": "our DFT code", "known_error": "In our tests on 61 crystals, our DFT code and VASP agreed within 0.05 eV on a centre and 1 point on a share nine times in ten, but another choice of orbitals often changes a share by 10 to 60% of itself, and typically moves a centre by 0.1 eV, or by 0.3 for an early metal's d and 0.7 for a metal's p."}, "notes": ["Our DFT code projects the states on free atoms' orbitals, made orthogonal by Löwdin's method, and our own script averages over energy, so counts and shares are approximate.", "A shell's centre is the mean energy of the middle 80% of its filled states, over all its element's atoms, and its marks are the means around their 10% and 90% points. Its count includes its share of the bonds, so a formally empty shell has one too.", "Energies are from the Fermi level, and states are counted down to −12 eV, or −17 for Sb 5s, Sb 5p and S 3p. A shell may have gaps between its marks, so its centre is a mean and needn't be a level. Weight in a distant band can pull a mark far out, and the centre too.", "Densities of states are of both spins, and are converged to about 5%, except beside narrow peaks and in dips. Those at the Fermi level are averaged over about 0.1 eV, so beside a steep edge they take in its tail.", "The rest of the states lies in shells that aren't named, such as most elements' outer s, or in no orbital, as between the atoms. Most metals' empty p shells aren't projected on, so their neighbours' counts and shares take in part of that weight.", "These states are calculated without spin–orbit coupling, which would split Sb 5p."], "values": {"filled_shells": {"Ni 3d": {"electrons_per_atom": 8.8, "centre_eV": -2.41, "lower_mark_eV": -4.4, "upper_mark_eV": -1.1}, "Sb 5s": {"electrons_per_atom": 1.8, "centre_eV": -9.68, "lower_mark_eV": -11.0, "upper_mark_eV": -3.4}, "Sb 5p": {"electrons_per_atom": 3.2, "centre_eV": -3.9, "lower_mark_eV": -6.9, "upper_mark_eV": -1.1}, "S 3p": {"electrons_per_atom": 4.6, "centre_eV": -4.36, "lower_mark_eV": -6.5, "upper_mark_eV": -1.3}}, "states_at_the_fermi_level_per_eV_per_atom": 0.29, "mean_states_per_eV_per_atom_in_ranges_from_the_fermi_level": {"−1.5 to 0 eV": 0.67, "−0.3 to 0 eV": 0.32, "0 to 0.3 eV": 0.27, "0 to 1.5 eV": 0.5}, "shares_at_the_fermi_level_percent": {"Ni 3d": 42, "Sb 5p": 30, "S 3p": 18, "Sb 5s": 3, "the rest": 7}, "states_at_the_fermi_level_per_eV_per_atom_of_its_element": {"Ni 3d": 0.28, "Sb 5s": 0.031, "Sb 5p": 0.3, "S 3p": 0.18}}, "structure": {"cell": {"a": 10.921, "b": 7.88, "c": 7.752, "beta": 133.27}, "sites": [["Ni", "4e", 0.25, 0.25, 0], ["Ni", "4g", 0, 0.2154, 0], ["Ni", "4i", 0.4763, 0, 0.6945], ["Sb", "4i", 0.2489, 0, 0.2387], ["Sb", "4i", 0.2952, 0, 0.8075], ["S", "8j", 0.0197, 0.2227, 0.2995]], "relaxed_in": "r²SCAN", "starting_structure": "a calculated one from the Open Quantum Materials Database"}, "ground_state": {"method": "r²SCAN", "program": "our DFT code", "energy_above_hull_meV_per_atom": 29, "magnetic_order": "none"}, "notes_on_the_results": {"notes": ["Within 1.5 eV of the Fermi level the density of states, per eV and atom and averaged over about 0.1 eV, is highest (1.27) at the lower end of that range. Within 1.5 eV of the Fermi level it is lowest (0.26) at +0.15 eV."]}, "run_times": {"this_property": ["Our DFT code, r²SCAN single point with density of states (14 atoms, 7×7×7 k-mesh, 12×12×12 k-mesh for the density of states): 54 s on 16 vCPUs (AMD EPYC)."]}}